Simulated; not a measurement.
{"formula": "Al5C3N", "space_group": "P6_3/mmc", "property": "point defect", "of": {"defect": "O on N's site"}, "method": {"name": "r²SCAN supercell at one k-point, searched from several starting structures in PBEsol, corrected for its size, and set against HSE06's band edges", "program": "VASP 6.6.1, with our DFT code for the band edges and the permittivity, and pydefect 0.10.1 for the correction", "known_error": "Twenty donors' levels were 0.15 eV from measured ones on average, but the seven deeper than 0.1 eV were 0.4 off and the worst 1.4; formation energies were 0.5 eV off for Schottky and Frenkel pairs, nearly all in halides, and a like calculation of neutral oxygen vacancies was 0.8 eV off."}, "notes": ["Charges from +1 to −1 were calculated, in a supercell of 126 atoms whose images lie 8.8 Å apart. There, at one mean-value k-point, away from Γ, VASP relaxed nine defect structures with PBEsol, and then, with r²SCAN, the best at each charge that the defect held. A relaxation stops, often at its first step in the second functional, once it is predicted to gain under 4 meV more in the first or 8 meV in the second, and that gain is counted. One that runs out of steps may have up to 50 meV left. The size correction (after Kumagai and Oba) uses a static permittivity of 14 to 25 by axis.", "Aligned by the mean electrostatic potential, HSE06's valence-band top lies 0.53 eV below r²SCAN's, and its conduction-band bottom 0.05 eV below r²SCAN's, whose gap is 1.84 eV with the supercell's settings. Unless it is said below, a deep level stays put while those edges move, so its depth changes by that edge's shift.", "Only the nearest neighbours are listed, so longer bonds may be left out.", "The remaining notes are on the crystal's structure and ground state.", "A measured crystal that otherwise matches it is reported with a distortion to a lower symmetry, which the calculated one lacks.", "The gap in r²SCAN is typically 20 to 30% too narrow, by our tests."], "caution": "Some of these results are doubtful; see the notes after them.", "structure": {"cell": {"a": 3.328, "c": 20.806}, "sites": [["Al", "2c", "1/3", "2/3", 0.25], ["Al", "4e", 0, 0, 0.1541], ["Al", "4f", "1/3", "2/3", 0.0479], ["C", "2a", 0, 0, 0], ["C", "4f", "1/3", "2/3", 0.14], ["N", "2b", 0, 0, 0.25]], "relaxed_in": "r²SCAN", "starting_structure": "a measured one from the Crystallography Open Database"}, "values": {"host_band_gap_eV": 2.32, "stable_charges": [1, 0], "transition_levels": [{"charges": "+1/0", "above_valence_band_eV": 2.3, "below_conduction_band_eV": 0.02, "kind": "shallow donor"}], "formation_energy_with_fermi_level_at_valence_band_top_eV": {"+1": -1.0, "0": 1.3}, "formation_energy_with_fermi_level_in_mid_gap_eV": 0.16, "growth_for_these_energies": {"favours_the_defect": "most", "chemical_potentials_from_elements_at_0_K_eV": {"O": -5.52, "N": -3.26}, "in_equilibrium_with": ["the phases into which the crystal would decompose, in its place", "elemental Al", "solid Al₄C₃ from the Materials Project", "solid Al₄CO₄ from the Materials Project"]}}, "ground_state": {"method": "r²SCAN", "program": "our DFT code", "energy_above_hull_meV_per_atom": 47, "magnetic_order": "none"}, "notes_on_the_results": {"notes": ["The level (+1/0) is shallow: no deeper state of its electron was found by a search that began in PBEsol, and a hydrogen-like model with a calculated band mass of 0.36 free-electron masses binds it by roughly 0.017 eV.", "At a charge of +1, it has 5 Al at 1.96 to 2.12 Å, where N had 5 Al at 1.92 to 2.00 Å.", "These energies put the crystal 47 meV per atom above its competing phases of other formulas, so it is taken as level with them, which narrows the chemical potentials' range or fixes them.", "At a charge of −1 the extra electrons spread widely from each of the search's usual starting structures that settled in PBEsol, whose conduction band lies too low. So four distorted starting structures were relaxed again at a k-point where that band lies 0.92 eV higher. The lowest structure that kept those electrons localised was relaxed in r²SCAN at the usual k-point, and kept them there too.", "With the Fermi level at the valence-band top, the formation energy is 5.48 eV at a charge of −1. By these runs that charge is never stable, and in a larger cell the defect may not keep it.", "N₂ and O₂ are taken as no richer than at 1000 K and 1 bar, and all else is at 0 K. With the Fermi level less than 1.00 eV above the valence-band top its energy is below zero, so it would form until it had pushed the Fermi level back.", "The remaining notes are on the crystal's structure and ground state.", "The crystal's relaxation began in space group P6_3mc with 18 atoms in the primitive cell, and ended within 0.03 Å of the higher symmetry of space group P6_3/mmc."]}, "run_times": {"this_property": ["Our DFT code, r²SCAN single point (18 atoms, 98 k-points): 6 s on 4 vCPUs (AMD EPYC).", "Our DFT code, HSE06 single point with band energies (18 atoms, 98 k-points, bands at 1 k-point): 44 s on 16 vCPUs (AMD EPYC).", "Our DFT code, r²SCAN single point with band energies (18 atoms, 162 k-points, bands at 4 k-points): 10 s on 4 vCPUs (AMD EPYC).", "Our DFT code, r²SCAN DFPT Γ-point phonons, permittivity and Born charges with their ground state (18 atoms, 128 k-points, further k-points of its own for the field's response): 25 s on 16 vCPUs (AMD EPYC).", "pydefect, finite-size charge corrections, 9 runs: 2 s each on 4 vCPUs (Intel Xeon), summing to 18 s.", "Its runs, timed or not, include those on the perfect crystal, and any on an element, but not those behind its hull of competing phases."]}}